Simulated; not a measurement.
{"formula": "Mg2Al3TiS8", "space_group": "R-3m", "property": "band gap and magnetic moments under pressure", "method": {"name": "r²SCAN, from cells of slightly less and more volume with the shape and atoms relaxed, at 0 K", "program": "dft", "known_error": "In our tests of r²SCAN on nine mostly stiff crystals without moments, the gap's dE/d ln V was on average 1.0 eV from the measured one and its dE/dP 7 meV per GPa, though a soft crystal's error per GPa can be many times that, and those tests say nothing of a magnet's slopes."}, "notes": ["The remaining notes are on the crystal's structure and ground state.", "r²SCAN can choose the wrong magnetic order, or give one to a crystal that really has none."], "caution": "Some of these results are doubtful; see the notes after them.", "values": {"gap_slope_with_pressure_meV_per_GPa": -9.7, "gap_slope_with_log_volume_eV": 0.83, "least_direct_gap_slope_with_log_volume_eV": 0.61, "log_moment_slope_with_log_volume": 0.26, "hydrostatic_bulk_modulus_GPa": 85.5}, "structure": {"cell": {"a": 7.232, "c": 17.81}, "sites": [["Mg", "6c", 0, 0, 0.3745], ["Al", "9d", 0.5, 0, 0.5], ["Ti", "3a", 0, 0, 0], ["S", "6c", 0, 0, 0.2376], ["S", "18h", 0.1532, 0.8468, 0.0894]], "relaxed_in": "r²SCAN", "starting_structure": "a calculated one from the Materials Project"}, "ground_state": {"method": "r²SCAN", "program": "dft", "energy_above_hull_meV_per_atom": 48, "band_gap_eV": 0.54, "magnetic_order": "antiferromagnetic"}, "notes_on_the_results": {"notes": ["With 2% less and more volume (steps of 0.02 in ln V), and the shape and atoms relaxed, in the same magnetic order, the pressure changes by +1.78 and −1.64 GPa, which is a bulk modulus of 85.5 GPa. Each 1% of volume changes a by 0.33% and c by 0.33%.", "The r²SCAN gap changes by −17 meV when squeezed and by +16 meV when stretched, so dE/d ln V is 0.83 eV and dE/dP is −9.7 meV per GPa.", "The least direct gap changes by −12 meV when squeezed and by +12 meV when stretched, so its dE/d ln V is 0.61 eV and its dE/dP is −7.2 meV per GPa.", "The integral of the spin density's size, which is 0.08 μB per atom, changes by −0.51% when squeezed and by +0.51% when stretched, so d ln m/d ln V is 0.26.", "A slope of under 1 eV in the volume is within the method's error, so even its sign is unsure.", "The remaining notes are on the crystal's structure and ground state.", "In its magnetic order, a distortion strains the crystal by up to 0.5% and shifts atoms by up to 0.03 Å, which is averaged out in the structure that is given.", "Without a U, the gap in r²SCAN of a compound with moments on an open d shell can be several times too narrow."]}, "run_times": {"this_property": ["r²SCAN relaxation in a fixed cell, 7 runs (28 atoms, 72 k-points, spin-polarised): from 26 s (2 steps) to 50 s (4 steps) on 16 vCPUs (AMD EPYC), summing to 4.4 min.", "r²SCAN single point with band energies, 3 runs (28 atoms, 72 k-points, bands at 38 k-points, spin-polarised): 26 to 33 s each on 16 vCPUs (AMD EPYC), summing to 88 s.", "Together these used 94 vCPU-minutes."]}}